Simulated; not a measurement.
{"formula": "In2BiAs", "space_group": "I-42d", "property": "optical response and colour of a metal", "method": {"name": "r²SCAN+rVV10", "program": "dft", "known_error": "In our tests on 21 metals, its reflectance near 633 nm missed the measured one by 4 percentage points in the median, but by 19 to 28 in copper, TiN and AuAl₂, and in an earlier test by 38 in VN."}, "notes": ["The spectrum is that of independent particles, without local fields or spin–orbit coupling. The free electrons' damping isn't calculated, but taken as 0.1 eV. The transitions between bands are smeared by 0.1 eV, and their lifetimes, which would smooth peaks and dips, are left out.", "A reflectance is a flat surface's at normal incidence, and the colour is that of its mirror reflection in daylight. They and ε are means over polarisations. The film is free-standing and has that mean ε, and the sunlight is AM1.5G. The sphere is far smaller than the wavelength, and a value for a range is a mean over photon energy. The dip is the lowest clear local minimum from 390 to 750 nm, and its place is only rough."], "caution": "Some of these results are doubtful; see the notes after them.", "values": {"unscreened_plasma_energy_of_free_electrons_eV": null, "polarisation_of_plasmon_and_onset": "none, as they are those of the mean ε", "lowest_plasmon_eV": null, "interband_onset_eV": null, "reflectance_percent": {"450 nm": 38, "550 nm": 39, "633 nm": 43, "650 nm": 44}, "permittivity_at_633_nm": {"ε1": 8.6, "ε2": 15}, "dip_in_reflectance": {"wavelength_nm": 390, "reflectance_percent": 36}, "interband_ε2": {"0.5 eV": 4.4, "0.75 eV": 4.5, "1 eV": 5.2, "1.25 eV": 7.6, "1.5 eV": 17, "2 eV": 14, "3 eV": 11, "5 eV": 9.4}, "colour_CIELAB": {"L*": 69, "a*": 3, "b*": 3, "C*": 4}, "sunlight_absorbed_by_an_opaque_piece_percent": 58, "daylight_through_a_10_nm_film_percent": 34, "width_of_hyperbolic_range_eV": 0.0, "absorption_of_a_small_sphere_in_water_um2_per_um3": {"400 to 700 nm": 11, "700 to 1350 nm": 2.7}, "mean_interband_ε2_from_800_to_2500_nm": 7.4}, "structure": {"cell": {"a": 6.406, "c": 12.705}, "sites": [["In", "8d", 0.2818, 0.25, 0.125], ["Bi", "4a", 0, 0, 0], ["As", "4b", 0, 0, 0.5]], "relaxed_in": "r²SCAN+rVV10", "starting_structure": "a calculated one from the Alexandria database"}, "ground_state": {"method": "r²SCAN+rVV10", "program": "dft", "energy_above_hull_meV_per_atom": 20, "magnetic_order": "none"}, "notes_on_the_results": {"notes": ["In this method it is a semimetal, whose few free carriers depend on how the Fermi level is smeared. Their plasma energy comes out about 0.3 eV, which is too rough to count as a value, and the plasmon gets none either.", "Up to 8 eV, the mean ε₂ of the transitions between bands has local peaks of 18 at 1.6 eV and 22 at 3.7 eV. It is already over 1 at 0.3 eV, the lowest energy that is looked at, so no onset is given.", "At 633 nm, depending on the polarisation, it reflects 44% across c and 42% along c, a contrast of 2 points.", "Between 0.5 and 5 eV, a small sphere of it in water absorbs with its most prominent peak at 3.03 eV, where its cross-section for each volume is 15 μm² per μm³ and ε is 7.5 + 11i. By 5 eV that cross-section has risen further, to 56. The sphere's plasmon needs ε₁ near −3.5 and a small ε₂.", "The remaining notes are on the crystal's structure and ground state.", "The ground state's bands, in r²SCAN+rVV10, touch or overlap only slightly, and that functional can close a real gap."]}, "run_times": {"this_property": ["r²SCAN+rVV10 single point with independent-particle optics (8 atoms, 147 k-points, 70 empty bands): 17 min on 4 vCPUs (AMD EPYC)."]}}